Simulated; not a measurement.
{"formula": "NiAu2(CN)8·8H2O", "space_group": "P-1", "property": "electric field gradients and quadrupole couplings", "method": {"name": "r²SCAN+rVV10", "program": "our DFT code", "known_error": "These runs use our DFT code's usual PAW data, as the ground state did."}, "notes": ["The gradients are for atoms at rest. Vzz is the tensor's principal value of largest size. A coupling is the size of eQVzz/h, for the isotope's tabulated quadrupole moment Q (Stone, IAEA, INDC(NDS)-0833, 2021). A site's number counts its element's sites in the structure's order.", "Spin–orbit coupling is left out, which can move the gradients at and beside Au. In our tests it moved some heavy elements' by next to nothing, and Bi's in Bi₂Se₃ by over half.", "The gradients are those of the magnetic state, whose order, uneven filling of the orbitals or slight distortion can give a site a gradient or an asymmetry that the structure's symmetry forbids. Where it makes a site's atoms differ, the largest is given. An NQR line leaves out the hyperfine field of that order, which would split it.", "Our tests had no ²H, and no ¹⁴N in a molecule. Where water or a CH₃, NH₃ or NH₄ group turns, a measured coupling is an average, and can be far smaller.", "The remaining notes are on the crystal's structure and ground state.", "Without a U, the gap in r²SCAN+rVV10 of a compound with moments on an open d shell can be several times too narrow.", "r²SCAN+rVV10 can choose the wrong magnetic order, or give one to a crystal that really has none."], "caution": "Some of these results are doubtful; see the notes after them.", "values": {"sites": {"Ni": {"Vzz_1e21_V_per_m2": 0.73, "asymmetry": 0.6, "isotope": "61Ni", "quadrupole_coupling_size_MHz": 2.87, "highest_NQR_line_MHz": 1.52}, "Au1": {"Vzz_1e21_V_per_m2": 57.3, "asymmetry": 0.07, "Vzz_axis": "at 90° to its shortest bond (to C)", "isotope": "197Au", "quadrupole_coupling_size_MHz": 757, "highest_NQR_line_MHz": 379}, "Au2": {"Vzz_1e21_V_per_m2": 60.9, "asymmetry": 0.06, "Vzz_axis": "at 90° to its shortest bond (to C)", "isotope": "197Au", "quadrupole_coupling_size_MHz": 806, "highest_NQR_line_MHz": 403}, "C1": {"Vzz_1e21_V_per_m2": -4.44, "asymmetry": 0.02}, "C2": {"Vzz_1e21_V_per_m2": -4.56, "asymmetry": 0.07}, "C3": {"Vzz_1e21_V_per_m2": -4.44, "asymmetry": 0.04}, "C4": {"Vzz_1e21_V_per_m2": -4.45, "asymmetry": 0.08}, "O1": {"Vzz_1e21_V_per_m2": -10.7, "asymmetry": 0.78, "isotope": "17O", "quadrupole_coupling_size_MHz": 6.63, "highest_NQR_line_MHz": 1.82}, "O2": {"Vzz_1e21_V_per_m2": -14.0, "asymmetry": 0.62, "isotope": "17O", "quadrupole_coupling_size_MHz": 8.66, "highest_NQR_line_MHz": 2.44}, "O3": {"Vzz_1e21_V_per_m2": -11.7, "asymmetry": 0.95, "isotope": "17O", "quadrupole_coupling_size_MHz": 7.23, "highest_NQR_line_MHz": 1.93}, "O4": {"Vzz_1e21_V_per_m2": -12.0, "asymmetry": 0.86, "isotope": "17O", "quadrupole_coupling_size_MHz": 7.42, "highest_NQR_line_MHz": 2.01}, "N1": {"Vzz_1e21_V_per_m2": -7.82, "asymmetry": 0.07, "isotope": "14N", "quadrupole_coupling_size_MHz": 3.86, "highest_NQR_line_MHz": 2.97}, "N2": {"Vzz_1e21_V_per_m2": -8.17, "asymmetry": 0.09, "isotope": "14N", "quadrupole_coupling_size_MHz": 4.04, "highest_NQR_line_MHz": 3.12}, "N3": {"Vzz_1e21_V_per_m2": -6.36, "asymmetry": 0.1, "isotope": "14N", "quadrupole_coupling_size_MHz": 3.14, "highest_NQR_line_MHz": 2.43}, "N4": {"Vzz_1e21_V_per_m2": -8.0, "asymmetry": 0.1, "isotope": "14N", "quadrupole_coupling_size_MHz": 3.96, "highest_NQR_line_MHz": 3.07}, "H1": {"Vzz_1e21_V_per_m2": 2.91, "asymmetry": 0.12, "isotope": "2H", "quadrupole_coupling_size_MHz": 0.201, "highest_NQR_line_MHz": 0.157}, "H2": {"Vzz_1e21_V_per_m2": 3.0, "asymmetry": 0.1, "isotope": "2H", "quadrupole_coupling_size_MHz": 0.207, "highest_NQR_line_MHz": 0.161}, "H3": {"Vzz_1e21_V_per_m2": 3.64, "asymmetry": 0.13, "isotope": "2H", "quadrupole_coupling_size_MHz": 0.251, "highest_NQR_line_MHz": 0.197}, "H4": {"Vzz_1e21_V_per_m2": 3.41, "asymmetry": 0.11, "isotope": "2H", "quadrupole_coupling_size_MHz": 0.236, "highest_NQR_line_MHz": 0.183}, "H5": {"Vzz_1e21_V_per_m2": 3.01, "asymmetry": 0.15, "isotope": "2H", "quadrupole_coupling_size_MHz": 0.208, "highest_NQR_line_MHz": 0.164}, "H6": {"Vzz_1e21_V_per_m2": 3.19, "asymmetry": 0.12, "isotope": "2H", "quadrupole_coupling_size_MHz": 0.221, "highest_NQR_line_MHz": 0.172}, "H7": {"Vzz_1e21_V_per_m2": 3.63, "asymmetry": 0.1, "isotope": "2H", "quadrupole_coupling_size_MHz": 0.251, "highest_NQR_line_MHz": 0.194}, "H8": {"Vzz_1e21_V_per_m2": 3.09, "asymmetry": 0.11, "isotope": "2H", "quadrupole_coupling_size_MHz": 0.214, "highest_NQR_line_MHz": 0.166}}}, "structure": {"cell": {"a": 6.369, "b": 8.306, "c": 10.042, "alpha": 93.4, "beta": 105.9, "gamma": 99.17}, "sites": [["Ni", "1a", 0, 0, 0], ["Au", "1f", 0.5, 0, 0.5], ["Au", "1g", 0, 0.5, 0.5], ["C", "2i", -0.0103, 0.5755, 0.3144], ["C", "2i", 0.0995, 0.7302, 0.5902], ["C", "2i", 0.3162, 0.0037, 0.3047], ["C", "2i", 0.4516, 0.224, 0.5504], ["O", "2i", 0.0144, 0.2491, 0.0331], ["O", "2i", 0.2611, 0.0282, 0.9162], ["O", "2i", 0.3971, 0.445, 0.1645], ["O", "2i", 0.4156, 0.703, 1.0024], ["N", "2i", 0.0216, 0.3827, 0.7944], ["N", "2i", 0.1555, 0.8637, 0.6429], ["N", "2i", 0.2115, 0.0056, 0.1915], ["N", "2i", 0.4265, 0.3544, 0.5809], ["H", "2i", 0.0173, 0.2975, 0.9458], ["H", "2i", 0.1475, 0.3135, 0.1025], ["H", "2i", 0.2271, 0.9957, 0.8168], ["H", "2i", 0.2681, 0.7323, 0.9741], ["H", "2i", 0.3803, 0.126, 0.9416], ["H", "2i", 0.4042, 0.6173, 0.0649], ["H", "2i", 0.4716, 0.4919, 0.2602], ["H", "2i", 0.4982, 0.3896, 0.1272]], "relaxed_in": "r²SCAN+rVV10", "starting_structure": "a calculated one from the Materials Cloud three-dimensional crystals database, as copied in the data set Massive Atomic Diversity"}, "ground_state": {"method": "r²SCAN+rVV10", "program": "our DFT code", "energy_above_hull_meV_per_atom": 294, "magnetic_order": "ferromagnetic", "kind_of_order_is_decided_in_this_method": false}, "notes_on_the_results": {"notes": ["By Löwdin's projections in our DFT code, Au1's d orbitals hold 9.07 electrons, and dxy + dx²−y² − (dxz + dyz)/2 − dz² is −0.60, with z along the axis of Vzz; Au2's d orbitals hold 9.07 electrons, and dxy + dx²−y² − (dxz + dyz)/2 − dz² is −0.60, with z along the axis of Vzz. These counts move charge from anions to cations, so they compare only between sites with like neighbours, and to about 0.03 electron. A positive imbalance makes Vzz more positive, but uneven p orbitals, which aren't counted, often outweigh it.", "The gradient at Au1 and Au2 is less sure than the known error says. Those of linear gold(I) were 11 to 38% too small, and those of square-planar gold(III) up to 1.9 mm/s off, most of all where the measured one is near zero.", "The gradient at Ni is less sure than the known error says. In our repeats of gradients over 0.3 × 10²¹ V/m² that passed our other checks, our DFT code's and VASP's sizes differed by over a quarter at 17 of 48 sites of Ni, against 4% of the sites of most other elements.", "Where the asymmetry is near 1, Vzz's sign and axis say little.", "The remaining notes are on the crystal's structure and ground state.", "The magnetic order is undecided, since the lowest states are too close to rank with confidence.", "The gap depends on the order: in r²SCAN+rVV10 and on the same k-points, another state, with opposed spins and no net moment, has a gap that is 0.05 eV wider."]}, "run_times": {"this_property": ["Our DFT code, r²SCAN+rVV10 single point with electric field gradients (43 atoms, 96 k-points, spin-polarised): 57 s on 16 vCPUs (Intel Xeon).", "Our DFT code, r²SCAN+rVV10 single point (43 atoms, 96 k-points, spin-polarised): 55 s on 16 vCPUs (AMD EPYC).", "Together these used 30 vCPU-minutes."]}}